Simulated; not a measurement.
{"step": "SiI2N(C(CH3)(NCH3))(CH3)* → SiIN(C(CH3)(NCH3))(CH3)* + I*", "face": "NiSi(111)", "about": "Part of a network of reactions for the thermal atomic layer deposition of NiSi on itself. The slab was cut from the crystal at rev-vdW-DF2's lattice (a = 5.156, b = 3.364, c = 5.600 Å), and is 8.2 Å thick, with its lowest 57% of atoms held and Ni and Si outermost. In rev-vdW-DF2 it had the lowest surface energy, by only 1 to 3%, of 39 endings of 9 low-index faces that aren't polar, each in its smallest cell, at chemical potentials midway between those of the film's equilibria with its two neighbouring solids. In rev-vdW-DF2's tests of this slab with Cl, CO and an adatom, a finer k-mesh than the energies' moved an energy of adsorption by up to 0.01 eV (0.8%), a wider cell (where the site was the same) by 0.009 eV (0.7%), and more held layers by 0.03 eV (2.3%), where the percentages are of those energies' mean size.", "method": "Plane-wave PAW DFT in our DFT code. rev-vdW-DF2 made the structures and vibrations, from starts that learned potentials proposed, and r²SCAN+rVV10, optB88-vdW and RPBE are single points on those structures. optB88-vdW is close kin to rev-vdW-DF2, so their agreement shows little, and RPBE has no dispersion, so it binds large fragments too weakly. A star marks what is adsorbed. Each fragment is alone in its cell on a clean face, where a film that grows is crowded and rough. Energies are electronic, with no zero-point energy unless they say so. The slab is Ni42Si48, with its lowest 51 atoms held, in a cell of 1.16 nm² by 25 Å, with a dipole correction. Its k-mesh is 2×2 shifted for structures and 3×3 shifted for energies, which are extrapolated from a Gaussian smearing of 0.2 eV. Each energy had a search for lower electronic states. rev-vdW-DF2's also tested for a magnet, and the other methods have spin only where it found one. Wavenumbers are with the slab held still, so by the reduced mass the stretch of a bond to one of its atoms is too low, by up to about half where that atom is much the lighter. Reactants and products are each at their lowest found, and apart, from runs that aren't among those timed here. Atoms count as bonded within 1.22 times the sum of their covalent radii plus 0.1 Å, and hollows of different stacking aren't told apart.", "search": "The learned potential PET-MAD began 18 scans and 40 guesses with the bonds half made, and refined the lowest, which it also tried at 24 other places. Another learned potential climbed from 32 copies of the lowest tops. DFT tried 3 of the lowest paths, and a lower one may exist. Moves between sites and conformers are taken to be faster than the step. One calculator jumped between all these structures, which is the likely cause of any warning on its trajectory's energy.", "known_errors": ["Against 15 barriers of small molecules on Ru, Rh, Ir and NiAl, derived from measurements (three are those of functionals that match molecular beams, one of them RPBE), the mean absolute error was 0.41 eV (46% of the mean size) in rev-vdW-DF2, 0.50 (55%) in r²SCAN+rVV10, 0.35 (39%) in optB88-vdW and 0.16 (18%) in RPBE. On average rev-vdW-DF2 put the 7 from the gas 0.56 eV (77%) too low, the 5 splittings on the surface 0.29 eV (31%) too low and the 3 recombinations 0.28 eV (22%) too high. In rev-vdW-DF2, 29 differences between them of over 0.2 eV (0.87 on average) were 58% off, and 86% had the right sign. So rev-vdW-DF2 missed our pass mark (0.2 eV and 25%, with differences under 50% off and 85% right in sign). RPBE met it. Trends between faces are barely tested. No measured case had a halogen, a precursor or a large ligand, or was on Mo or a silicide.", "A random 162 steps were searched again on PET-MAD alone, about three times as hard and from another seed. In rev-vdW-DF2 its top was over 0.1 eV lower (about 14% of a typical barrier) in 24, and that much higher in 11. Only 10 of the lower ones were converged saddles that lead to the products, and those were at most 0.5 eV lower.", "As a test of the program alone, VASP made r²SCAN+rVV10 single points on the same structures for 1099 steps of smaller fragments without spin. Its barriers differed from our DFT code's by a mean 0.004 eV (0.6% of their mean size), and by at most 0.03."], "outcome": "The top is a saddle that was converged on DFT's forces, with a negative curvature along its mode. DFT relaxations from its two sides gave the structures before and after it. Those could stop at 0.05 eV/Å, so either may be a shelf and no true minimum.", "top_above_the_reactants_eV": {"rev-vdW-DF2": 0.12, "r²SCAN+rVV10": 0.14, "optB88-vdW": 0.16, "RPBE": 0.14, "range": "0.04 eV, 29% of their mean size (0.04 eV without RPBE)"}, "reaction_energy_eV": {"rev-vdW-DF2": -0.38, "r²SCAN+rVV10": -0.5, "optB88-vdW": -0.3, "RPBE": -0.84, "range": "0.54 eV, 107% of their mean size (0.20 eV without RPBE)", "signs": "agree"}, "rates": {"about": "By transition-state theory, at kT/h over the highest in free energy of the top and the two sides, with no tunnelling, diffusion or count of equivalent paths. Where two fragments meet, a constant is per site, and is to be multiplied by both coverages. The adsorbate's atoms vibrate harmonically on a rigid slab, with imaginary modes and those under 50 cm⁻¹ raised to that, which understates the entropy of what is loosely bound.", "°C": [200, 300, 400], "forward": {"rev-vdW-DF2_zero_point_change_to_the_top_eV": -0.01, "rev-vdW-DF2_prefactor_over_the_top_at_300_°C_per_s": "2.5e+12", "log10_rate_constant_per_s": {"rev-vdW-DF2": [11.2, 11.4, 11.6], "r²SCAN+rVV10": [11.0, 11.2, 11.4], "optB88-vdW": [10.8, 11.1, 11.3], "RPBE": [11.1, 11.3, 11.5], "range": [0.4, 0.3, 0.3], "range_without_RPBE": [0.4, 0.3, 0.3]}}, "backward": {"rev-vdW-DF2_zero_point_change_to_the_top_eV": -0.04, "rev-vdW-DF2_prefactor_over_the_top_at_300_°C_per_s": "2.0e+11", "log10_rate_constant_per_s": {"rev-vdW-DF2": [6.4, 7.2, 7.9], "r²SCAN+rVV10": [4.9, 6.0, 6.8], "optB88-vdW": [6.8, 7.6, 8.1], "RPBE": [1.3, 3.1, 4.3], "range": [5.5, 4.5, 3.8], "range_without_RPBE": [1.9, 1.6, 1.3]}}}, "in_rev-vdW-DF2": {"apart": {"SiI2N(C(CH3)(NCH3))(CH3)*": "N to 2 Si; C to 1 Si; Si to 1 Ni", "SiIN(C(CH3)(NCH3))(CH3)*": "N to 1 Si; Si to 1 Ni and 3 Si", "I*": "I to 1 Si"}, "along_the_path": {"before": {"eV_against_the_top_on_the_structures_mesh": -0.12, "parting_Si16–I17_Å": 2.57, "bonded": "N to 2 Si; C to 1 Si; Si to 1 Ni"}, "top": {"eV_against_the_top_on_the_structures_mesh": 0.0, "parting_Si16–I17_Å": 2.96, "bonded": "N to 2 Si; C to 1 Si; Si to 1 Ni; I to 1 Si"}, "after": {"eV_against_the_top_on_the_structures_mesh": -0.15, "parting_Si16–I17_Å": 4.1, "bonded": "N to 2 Si; C to 1 Si; Si to 1 Ni; I to 1 Si"}}, "at_the_top": {"bonds_to_the_slab_Å": {"N5–Si(s)": [1.95, 2.01], "C6–Si(s)": [1.99], "Si16–Ni(s)": [2.17], "I17–Si(s)": [2.83]}, "own_bonds_Å": {"C1–N5": 1.48, "N5–C6": 1.6, "C6–C7": 1.52, "C6–N11": 1.46, "N11–C12": 1.47, "N11–Si16": 1.75, "Si16–I17": 2.96, "Si16–I18": 2.54}, "bader_charge_e": -1.45, "bader_charges_e": {"C1": 0.28, "N5": -1.42, "C6": -0.02, "C7": 0.01, "N11": -1.41, "C12": 0.34, "Si16": 1.43, "I17": -0.37, "I18": -0.46}, "work_function_eV": {"clean": 4.92, "with_it": 4.27}, "d_band_centre_of_the_bonded_atoms_when_clean_eV": -2.02, "largest_move_of_a_slab_atom_Å": 0.31, "wavenumbers_cm-1": "45i 26 42 53 75 79 105 125 147 174 187 197 227 238 265 295 303 318 350 368 407 449 500 529 612 725 855 991 1018 1034 1071 1090 1102 1120 1133 1202 1352 1377 1410 1416 1421 1430 1440 1444 1461 2930 2935 2941 2985 3004 3007 3014 3015 3022", "structure_Å": "C1 0.00 0.00 2.28; H2 0.67 -0.63 2.89; H3 -0.80 -0.63 1.87; H4 -0.47 0.78 2.91; N5 0.75 0.61 1.16; C6 1.95 1.53 1.68; C7 1.38 2.77 2.37; H8 0.69 3.30 1.70; H9 2.19 3.45 2.63; H10 0.82 2.53 3.29; N11 2.82 0.77 2.57; C12 2.77 0.98 4.02; H13 3.50 0.30 4.49; H14 1.78 0.76 4.44; H15 3.05 2.01 4.29; Si16 3.85 -0.42 1.81; I17 6.74 -0.39 2.41; I18 3.48 -2.50 3.22; Si(s) -0.29 1.46 -0.26; Si(s) 1.47 -0.65 -0.23; Si(s) 2.85 2.03 -0.02; Ni(s) 3.70 -0.24 -0.35; Si(s) 8.14 -0.95 0.01"}}, "run_times": ["a search for a fragment's poses with the learned potential PET-MAD (108 atoms): 1,075 s on 16 vCPUs (AMD EPYC).", "a search for a step's saddles with the learned potential PET-MAD (108 atoms): 1,914 s on 16 vCPUs (Intel Xeon).", "rev-vdW-DF2 search for a saddle and its ends in our DFT code, with the learned potential PET-MAD choosing the steps (108 atoms): 738 s on 16 vCPUs (AMD EPYC).", "rev-vdW-DF2 relaxation of a slab in our DFT code (90 atoms): 40 s on 16 vCPUs (AMD EPYC).", "rev-vdW-DF2 single point on a slab in our DFT code, with a search for lower electronic states, 3 runs (90 to 108 atoms): 27 to 314 s each on 16 vCPUs (AMD EPYC).", "r²SCAN+rVV10 single point on a slab in our DFT code, with a search for lower electronic states, 2 runs (90 to 108 atoms): 126 to 579 s each on 16 vCPUs (AMD EPYC, Intel Xeon).", "optB88-vdW single point on a slab in our DFT code, with a search for lower electronic states, 2 runs (90 to 108 atoms): 44 to 54 s each on 16 vCPUs (AMD EPYC).", "RPBE single point on a slab in our DFT code, with a search for lower electronic states, 2 runs (90 to 108 atoms): 29 to 181 s each on 16 vCPUs (AMD EPYC, Intel Xeon).", "searches for saddles and their ends with a learned potential, and not DFT (108 atoms): 42 s on one shared H100.", "rev-vdW-DF2 force constants of an adsorbate by finite differences in our DFT code, 3 runs (108 atoms): 579 to 804 s each on 16 vCPUs (AMD EPYC, Intel Xeon)."]}